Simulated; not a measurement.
{"formula": "Cs3NaTe2", "space_group": "Ibam", "property": "Bader charges", "method": {"name": "r²SCAN+rVV10, with Bader's analysis of the density", "program": "our DFT code", "known_error": "In our tests on over 100 crystals, our DFT code's and VASP's mean charges of an element differed by 0.01 e in the median, and by about 0.3 e at most, in perchlorates, where our DFT code's match a calculation with all the electrons."}, "notes": ["Sites are numbered by element in the order of the structure's list, and are given only where an element's atoms differ by 0.05 e or more.", "A Bader charge is not an oxidation state: in a salt it's usually smaller, and in an alloy it also counts how the atoms share the space.", "Our own script averages the atoms' charges, and gives any maximum of the density on a bond between two like atoms of a non-metal or metalloid to those atoms.", "The values leave out spin–orbit coupling.", "The remaining notes are on the crystal's structure and ground state.", "The gap in r²SCAN+rVV10 is typically 20 to 30% too narrow, by our tests.", "With spin–orbit coupling a gap in r²SCAN+rVV10 is usually too narrow, so it needn't be nearer the real one than the gap without."], "values": {"mean_charges_e": {"Cs": 0.73, "Na": 0.82, "Te": -1.5}, "charges_of_unlike_sites_e": {"Cs1": 0.7, "Cs2": 0.75}, "mean_basin_volumes_Å3": {"Cs": 43.0, "Na": 11.2, "Te": 66.4}}, "structure": {"cell": {"a": 8.661, "b": 16.948, "c": 7.715}, "sites": [["Cs", "4a", 0, 0, 0.25], ["Cs", "8j", 0.216, 0.3271, 0], ["Na", "4b", 0.5, 0, 0.25], ["Te", "8j", 0.2038, 0.6081, 0]], "relaxed_in": "r²SCAN+rVV10", "starting_structure": "a calculated one from the Alexandria database"}, "ground_state": {"method": "r²SCAN+rVV10", "program": "our DFT code", "energy_above_hull_meV_per_atom": 47, "magnetic_order": "none"}, "notes_on_the_results": {"notes": ["The basins leave out 4% of the cell, where the density is under 0.001 electrons per bohr³."]}, "run_times": {"this_property": ["Our DFT code, r²SCAN+rVV10 single point with Bader charges (12 atoms, 75 k-points): 41 s on 4 vCPUs (Intel Xeon)."]}}